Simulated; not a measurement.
{"formula": "WCr3B2", "space_group": "Fmm2", "property": "magnetic moments under pressure", "method": {"name": "r²SCAN, from cells of slightly less and more volume with the shape and atoms relaxed, at 0 K", "program": "dft", "known_error": "In our tests of r²SCAN on three strongly magnetic metals, the net moment's fall with pressure was within 12% of the measured one in two of them, but three times too small in YFe₂, and in 29 crystals whose d ln m/d ln V was 1 or more, another meta-GGA found no magnetic order in half, and typically differed by a factor of two in the rest."}, "notes": ["r²SCAN can give V, Cr or Mn moments that are too large, or that the real metal lacks, and may then make it far too soft. In one test, on ten metals in which a third or more of the atoms were of those elements and had at least 1 μB, three bulk moduli were 24 to 43% below the measured ones, and the rest within 18%.", "The values leave out spin–orbit coupling.", "The remaining notes are on the crystal's structure and ground state.", "r²SCAN puts the magnetic metals Cr, Fe and Co too low in energy beside many of their compounds, so one that has been made can seem unstable, most of all where that element is among its competing phases.", "r²SCAN can give a metal moments that are too large, or that the real one lacks, and can choose the wrong order."], "caution": "Some of these results are doubtful; see the notes after them.", "values": {"log_moment_slope_with_log_volume": 13.4, "hydrostatic_bulk_modulus_GPa": 221}, "structure": {"cell": {"a": 4.396, "b": 7.476, "c": 7.443}, "sites": [["W", "4a", 0, 0, 0], ["Cr", "4a", 0, 0, 0.3335], ["Cr", "8c", 0, 0.1702, 0.6614], ["B", "8b", 0.25, 0.25, 0.4088]], "relaxed_in": "r²SCAN", "starting_structure": "a calculated one from the Open Quantum Materials Database"}, "ground_state": {"method": "r²SCAN", "program": "dft", "energy_above_hull_meV_per_atom": 106, "magnetic_order": "antiferromagnetic"}, "notes_on_the_results": {"notes": ["With 2% less and more volume (steps of 0.02 in ln V), and the shape and atoms relaxed, in the same magnetic order, the pressure changes by +4.65 and −4.21 GPa, which is a bulk modulus of 221 GPa. Each 1% of volume changes a by 0.30%, b by 0.34% and c by 0.37%.", "The integral of the spin density's size, which is 0.45 μB per atom, changes by −30.13% when squeezed and by +23.35% when stretched, so d ln m/d ln V is 13.37.", "Its elastic constants didn't settle whether the structure is mechanically stable, and these results are for it with its symmetry kept."]}, "run_times": {"this_property": ["r²SCAN relaxation in a fixed cell, 7 runs (6 atoms, 1,372 k-points, spin-polarised): from 28 s to 71 s (both of those: 4 steps) on 16 vCPUs, summing to 5.8 min."]}}